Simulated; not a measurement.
{"formula": "Sr2IrPd3Ga4", "space_group": "P-4m2", "property": "plasma frequency and Fermi velocity", "method": {"name": "r²SCAN", "program": "The DFT code and BoltzTraP2 26.3.1", "known_error": "In our tests on 28 metals, its plasma frequencies missed the measured ones by 13% in the median and were mostly too high, most of all in the magnets Fe and FeSn, at 1.7 and 2.6 times the measured."}, "notes": ["BoltzTraP2 interpolated the bands from 115 irreducible k-points. The sums over the Fermi surface are at 300 K, without spin–orbit coupling. The plasma frequency is Drude's, unscreened. All electrons are taken to have one mean free path λ, which isn't calculated. Correlations that make electrons heavier are left out."], "structure": {"cell": {"a": 4.349, "c": 10.361}, "sites": [["Sr", "2g", 0, 0.5, 0.2446], ["Ir", "1a", 0, 0, 0], ["Pd", "1b", 0.5, 0.5, 0], ["Pd", "2g", 0, 0.5, 0.6302], ["Ga", "1c", 0.5, 0.5, 0.5], ["Ga", "1d", 0, 0, 0.5], ["Ga", "2g", 0, 0.5, 0.8788]], "relaxed_in": "r²SCAN", "starting_structure": "a calculated one from the Alexandria database"}, "values": {"plasma_frequency_eV": 4.05, "rms_fermi_velocity_1e5_m_per_s": 5.5, "resistivity_times_mean_free_path_1e-16_ohm_m2": 17.6, "lowest_plasma_frequency_eV": 3.35, "highest_plasma_frequency_eV": 4.36, "resistivity_times_mean_free_path_along_best_axis_1e-16_ohm_m2": 14.7, "resistivity_times_mean_free_path_along_worst_axis_1e-16_ohm_m2": 28.9}, "ground_state": {"method": "r²SCAN", "program": "dft", "energy_above_hull_meV_per_atom": 20, "magnetic_order": "none"}, "notes_on_the_results": {"notes": ["The plasma frequency is 4.36 eV in the ab plane and 3.35 along c, with a root mean square of 4.05. On their own k-mesh, these sums have 0.41 states per eV and atom at the Fermi level.", "The resistivity times λ is 14.7 × 10⁻¹⁶ Ω m² in the ab plane and 28.9 along c, with a harmonic mean of 17.6."]}, "run_times": {"this_property": ["r²SCAN single point with band energies (10 atoms, 256 k-points, bands at 50 k-points): 31 s on 4 vCPUs (AMD EPYC).", "r²SCAN single point with band energies, 2 runs (10 atoms, 256 k-points): 16 s (bands at 115 k-points) and 37 s (bands at 320 k-points) on 16 vCPUs (AMD EPYC).", "BoltzTraP2, band interpolation and Boltzmann transport, 2 runs (10 atoms, 10 bands): 6 s (50 irreducible k-points) and 7 s (115 irreducible k-points) on 4 vCPUs (AMD EPYC).", "Together these used 17 vCPU-minutes."]}}